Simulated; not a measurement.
{"formula": "MnFeZnN", "space_group": "R3m", "property": "plasma frequency and Fermi velocity", "method": {"name": "r²SCAN", "program": "The DFT code and BoltzTraP2 26.3.1", "known_error": "In our tests on 28 metals, its plasma frequencies missed the measured ones by 13% in the median and were mostly too high, most of all in the magnets Fe and FeSn, at 1.7 and 2.6 times the measured."}, "notes": ["BoltzTraP2 interpolated the bands from 604 irreducible k-points. The sums over the Fermi surface are at 300 K, without spin–orbit coupling, averaged over magnetic domains. The plasma frequency is Drude's, unscreened. All electrons are taken to have one mean free path λ, which isn't calculated. Correlations that make electrons heavier are left out.", "These are the figures of the magnetic order that is given, and can change much with that order.", "The remaining notes are on the crystal's structure and ground state.", "r²SCAN can give a metal moments that are too large, or that the real one lacks, and can choose the wrong order.", "r²SCAN puts the magnetic metals Cr, Fe and Co too low in energy beside many of their compounds, so this crystal's energy above the hull may be too high."], "caution": "The crystal's structure or ground state is in some doubt; see the notes after the results.", "values": {"plasma_frequency_eV": 2.78, "rms_fermi_velocity_1e5_m_per_s": 2.52, "resistivity_times_mean_free_path_1e-16_ohm_m2": 19.5, "lowest_plasma_frequency_eV": 2.59, "highest_plasma_frequency_eV": 2.87, "resistivity_times_mean_free_path_along_best_axis_1e-16_ohm_m2": 17.9, "resistivity_times_mean_free_path_along_worst_axis_1e-16_ohm_m2": 23.8}, "structure": {"cell": {"a": 2.842, "c": 19.719}, "sites": [["Mn", "3a", 0, 0, 0], ["Fe", "3a", 0, 0, 0.217], ["Zn", "3a", 0, 0, 0.4428], ["N", "3a", 0, 0, 0.6079]], "relaxed_in": "r²SCAN", "starting_structure": "a calculated one from the Alexandria database"}, "ground_state": {"method": "r²SCAN", "program": "dft", "energy_above_hull_meV_per_atom": 144, "magnetic_order": "antiferromagnetic"}, "notes_on_the_results": {"notes": ["The plasma frequency is 2.87 eV in the ab plane and 2.59 along c, with a root mean square of 2.78. On their own k-mesh, these sums have 0.53 states per eV and atom at the Fermi level.", "The resistivity times λ is 17.9 × 10⁻¹⁶ Ω m² in the ab plane and 23.8 along c, with a harmonic mean of 19.5.", "The remaining notes are on the crystal's structure and ground state.", "In its magnetic order, a distortion strains the crystal by up to 2.1% and shifts atoms by up to 0.06 Å, which is averaged out in the structure that is given."]}, "run_times": {"this_property": ["r²SCAN single point with band energies, 3 runs (8 atoms, 968 k-points, spin-polarised): from 24 s (bands at 216 k-points) to 32 s (bands at 604 k-points) on 16 vCPUs (AMD EPYC), summing to 84 s.", "BoltzTraP2, band interpolation and Boltzmann transport, 2 runs (8 atoms, 8 bands): 6 s (216 irreducible k-points) and 7 s (604 irreducible k-points) on 4 vCPUs (AMD EPYC).", "Together these used 23 vCPU-minutes."]}}